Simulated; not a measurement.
{"formula": "Sr6RuIr2O12", "space_group": "C2/m", "property": "plasma frequency and Fermi velocity", "method": {"name": "r²SCAN", "program": "The DFT code and BoltzTraP2 26.3.1", "known_error": "In our tests on 28 metals, its plasma frequencies missed the measured ones by 13% in the median and were mostly too high, most of all in the magnets Fe and FeSn, at 1.7 and 2.6 times the measured."}, "notes": ["BoltzTraP2 interpolated the bands from 11284 irreducible k-points. The sums over the Fermi surface are at 300 K, without spin–orbit coupling. The plasma frequency is Drude's, unscreened. All electrons are taken to have one mean free path λ, which isn't calculated. Correlations that make electrons heavier are left out.", "These are the figures of the magnetic order that is given, and can change much with that order.", "The remaining notes are on the crystal's structure and ground state.", "Without a U, r²SCAN can turn an insulating oxide or halide with moments into a metal.", "The magnetic orders were compared without spin–orbit coupling, which is strong on Ru and Ir, and can change which is lowest.", "r²SCAN can give a metal moments that are too large, or that the real one lacks, and can choose the wrong order."], "caution": "The crystal's structure or ground state is in some doubt; see the notes after the results.", "structure": {"cell": {"a": 16.554, "b": 5.518, "c": 6.918, "beta": 113.51}, "sites": [["Sr", "4i", 0.1188, 0, 0.7076], ["Sr", "4i", 0.2163, 0, 0.2921], ["Sr", "4i", 0.4511, 0, 0.7061], ["Ru", "2a", 0, 0, 0], ["Ir", "4i", 0.3343, 0, -0.0003], ["O", "4e", 0.25, 0.25, 0], ["O", "4i", 0.0536, 0, 0.3227], ["O", "4i", 0.2794, 0, 0.674], ["O", "4i", 0.3881, 0, 0.3254], ["O", "8j", 0.0825, 0.2485, 0.0002]], "relaxed_in": "r²SCAN", "starting_structure": "a calculated one from the Materials Project"}, "values": {"plasma_frequency_eV": 1.77, "rms_fermi_velocity_1e5_m_per_s": 2.57, "resistivity_times_mean_free_path_1e-16_ohm_m2": 46.4, "lowest_plasma_frequency_eV": 0.27, "highest_plasma_frequency_eV": 2.5, "resistivity_times_mean_free_path_along_best_axis_1e-16_ohm_m2": 25.4, "resistivity_times_mean_free_path_along_worst_axis_1e-16_ohm_m2": null, "spin_polarisation_of_current_percent": -96}, "ground_state": {"method": "r²SCAN", "program": "dft", "energy_above_hull_meV_per_atom": 16, "magnetic_order": "ferromagnetic", "kind_of_order_is_decided_in_this_method": false}, "notes_on_the_results": {"notes": ["The plasma frequency is 2.50 eV along a, 1.75 along b and 0.27 normal to the ab plane, with a root mean square of 1.77.", "The resistivity times λ is 25.4 × 10⁻¹⁶ Ω m² along a, 41.4 along b and 1000 normal to the ab plane, with a harmonic mean of 46.4. A product of over 999 isn't given as a value, since it is only rough, and the k-mesh's noise can make it far too low.", "The mean plasma frequency is 0.26 eV for the majority spin and 1.75 eV for the minority spin, which add in squares. In these sums the two spins have 0.03 and 0.22 states per eV and atom, with root-mean-square velocities of 1.09 and 2.72 × 10⁵ m/s. With one relaxation time, the current's spin polarisation is 96%, in favour of the minority spin.", "The remaining notes are on the crystal's structure and ground state.", "The magnetic order is undecided, since the lowest states are too close to rank with confidence."]}, "run_times": {"this_property": ["r²SCAN single point with band energies, 37 runs (21 atoms, 360 k-points, spin-polarised): from 61 s (bands at 70 k-points) to 3.0 min (bands at 594 k-points) on 16 vCPUs, summing to 60 min.", "BoltzTraP2, band interpolation and Boltzmann transport, 4 runs (21 atoms): from 3 s (10 bands, 70 irreducible k-points) to 14 s (11 bands, 1,569 irreducible k-points) on 4 vCPUs (AMD EPYC), summing to 25 s.", "BoltzTraP2, band interpolation and Boltzmann transport, 2 runs (21 atoms, 11 bands): 40 s (4,016 irreducible k-points) and 5.9 min (11,284 irreducible k-points) on 32 vCPUs (Intel Xeon).", "Together these used 20 vCPU-hours."]}}